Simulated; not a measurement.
{"formula": "Ba7H12At2", "space_group": "P-6", "property": "refractive index and optical absorption", "method": {"name": "r²SCAN with spin–orbit coupling, by independent particles, with the shift that would give HSE06's gap without the coupling, and without excitons, local fields or phonons", "program": "dft", "known_error": "In our tests it missed 15 measured gaps of compounds of Tl, Pb or Bi by 0.4 eV on average, mostly too low, and eight refractive indices were 4% too high."}, "notes": ["Each transition is smeared by 0.1 eV, which limits how well an onset is placed.", "The onsets rest on HSE06's gap, which is too narrow in such halides, and leave out excitons, which lower a real edge and so take back part of that error. In our tests on five, that gap lay from 1.5 eV under the measured edge of absorption to 0.3 above it.", "The remaining notes are on the crystal's structure and ground state.", "Nearly all the compounds of At from which the hull is built are copies of like elements' compounds, so a missing competing phase is likelier than usual.", "Spin–orbit coupling, left out unless a result names it, is strong in At. In our r²SCAN tests it raised four astatides' formation energies by 0.2 eV per At atom, lowered KAtF₄'s by as much, and narrowed the astatides' gaps by up to 0.9 eV.", "The gap in r²SCAN is typically 20 to 30% too narrow, by our tests.", "With spin–orbit coupling a gap in r²SCAN is usually too narrow, so it needn't be nearer the real one than the gap without."], "values": {"refractive_index_at_long_wavelengths": 2.05, "electronic_permittivity": 4.22, "refractive_index_at_589_nm": 2.14, "refractive_index_at_589_nm_by_polarisation": {"across c": 2.15, "along c": 2.13}, "birefringence_at_long_wavelengths": 0.014, "birefringence_at_589_nm": 0.023, "abbe_number": 16, "onset_of_direct_absorption_at_1_per_μm_eV": 3.9, "onset_above_band_gap_eV": 0.27, "onset_of_direct_absorption_at_10_per_μm_eV": 4.24, "direct_absorption_at_589_nm_per_μm": 0, "efficiency_of_an_ideal_solar_cell_0.5_μm_thick_by_direct_absorption_percent": 0.1}, "structure": {"cell": {"a": 10.856, "c": 4.454}, "sites": [["Ba", "1a", 0, 0, 0], ["Ba", "3j", 0.3987, 0.0847, 0], ["Ba", "3k", 0.095, 0.7142, 0.5], ["H", "3j", 0.1299, 0.2718, 0], ["H", "3j", 0.4228, 0.3559, 0], ["H", "3k", 0.0546, 0.4415, 0.5], ["H", "3k", 0.208, 0.0929, 0.5], ["At", "1c", "1/3", "2/3", 0], ["At", "1f", "2/3", "1/3", 0.5]], "relaxed_in": "r²SCAN", "starting_structure": "a guess, made by putting other elements into another crystal's structure, with its cell estimated from like compounds, by learned potentials and a fit to DFT's volumes"}, "ground_state": {"method": "r²SCAN", "program": "dft", "energy_above_hull_meV_per_atom": 11, "magnetic_order": "none"}, "notes_on_the_results": {"notes": ["Every transition is moved up by 0.49 eV, which without the coupling would make the least direct gap 4.08 eV, as in HSE06. The coupling narrows r²SCAN's least direct gap by 0.25 eV, to 3.33 eV, which the shift makes 3.83 eV. It narrows r²SCAN's band gap by 0.29 eV, and the same change turns the 3.92 eV in HSE06 into 3.63 eV.", "Some polarisation reaches 1 per μm at 3.88 eV, and at 4.02 eV all of them do, a spread of 0.14 eV. By axis, it is first reached at 3.88 eV across c and 4.02 eV along c.", "Up to 11 eV, the mean ε₂, smoothed by 0.1 eV, has a peak of 7.4 at 5.4 eV.", "Without the coupling, by the same functional and shift, absorption would reach 1 per μm at 4.12 eV, which is 0.20 eV above its band gap of 3.92 eV; the spread between polarisations would be 0.35 eV; the index at 589 nm would be 2.12; the Abbe number would be 17.4; a film's efficiency would be 0.0%."]}, "run_times": {"this_property": ["r²SCAN single point (21 atoms, 45 k-points): 34 s on 4 vCPUs (Intel Xeon).", "HSE06 single point with band energies (21 atoms, 20 k-points, bands at 6 k-points): 2.4 min on 16 vCPUs (Intel Xeon).", "r²SCAN+SOC single point with band energies (21 atoms, 45 k-points, with a search for the band edges over many further k-points): 4.2 min on 16 vCPUs (AMD EPYC).", "r²SCAN+SOC single point with independent-particle optics (21 atoms, 63 k-points, 1,701-point k-mesh for the optics, 242 empty bands): 45 min on 32 vCPUs (Intel Xeon).", "r²SCAN single point with independent-particle optics (21 atoms, 63 k-points, 1,701-point k-mesh for the optics, 121 empty bands): 9.2 min on 16 vCPUs (Intel Xeon).", "r²SCAN single point with independent-particle optics (21 atoms, 63 k-points, 121 empty bands, k·p interpolation between the k-points): 47 min on 4 vCPUs (Intel Xeon).", "Together these used 31 vCPU-hours."]}}